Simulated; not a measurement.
{"what": "The passage of one Cu atom through monolayer 1H-WSe₂ with two neighbouring Se vacancies in the upper face.", "series": ["Metals through monolayer 1H-WSe₂ with two neighbouring Se vacancies in the upper face (the metal changes)", "Cu through openings in monolayer 1H-WSe₂ (the opening changes)"], "method": "Plane-wave PAW DFT in our DFT code, with a smooth cutoff about 450 eV, Gaussian smearing of 0.01 eV, a dipole correction and a search for lower electronic states at each minimum and top. Structures, and every value that names no other method, are from r²SCAN+rVV10 on Γ alone, at its own lattice constant. The values of HSE06+rVV10, rev-vdW-DF2, RPBE are single points at those structures, and not their own minima or saddles. HSE06's rVV10 has our DFT code's own fitted damping. RPBE has no dispersion. Each value under energies includes the change that r²SCAN+rVV10 gave on a Γ-centred 3×3 k-mesh. The periodic cell is neutral, with one guest, and the sheet free-standing, with no substrate, metal film or field. Energies are static, with no zero-point or thermal terms, and with collinear spin and no spin–orbit coupling.", "search": "The learned potential PET-MAD-S 1.6 proposed the structures: it dropped the atom on up to ten spots of each face (or of one, where they're alike) and put it at 16 random places in the sheet, all within 2.3 Å of the defect's middle, and relaxed 13 ways through, of which 3 had their minima relaxed in DFT. The minima and tops given here were then relaxed in r²SCAN+rVV10, with every atom free and the cell fixed, the tops by a climbing elastic band. The atom was also dropped into the widest channel in r²SCAN+rVV10 itself. The path is the lowest over all those hops, which may be joined through copies by symmetry. Hops that looked far lower than the highest weren't climbed. No path was tried on which the atom stays behind in place of one of the sheet's, so a lower route may exist.", "lab_check": "The barriers are unchecked, as we found no measured one for a metal's passage through a known opening. Against related measurements, mostly on supported sheets or bulk crystals, r²SCAN+rVV10 missed two of our marks. Taking a top under the free atom's energy plus 0.3 eV as passable, it gave 4 of 5 reported outcomes (3 of them inferred with DFT's help), but not the only one that was blocked, Au at bilayer silica. For K on graphene it gave a binding 46% (0.46 eV) stronger, and a height just over 7% lower, than those on graphite, against marks of 25% and 7%. It met our marks on 6 bond lengths in graphene's holes (1.2% off on average; 4 are EXAFS fits of N-doped carbon powders) and on adatoms' sites and magnetism (5 of 6 right, but not Co's site).", "known_errors": "The search can miss a lower path or minimum. A second one, with other random starts and twice the effort, moved 5 of 58 random cases' barriers by over 0.1 eV: one down by 0.4 eV (53%), and four up by 8 to 14%. Another learned potential led DFT to a barrier over 0.1 eV lower in 2 of 27 (by 4 to 5%), and to such a deeper minimum in 1 of 28 (by 7% of its binding). Cells about twice as large moved 10 barriers by 0.05 eV on average (1.5% of their mean, but 45% of the smallest), and their binding energies by up to 7%, though the cases that depend most on the k-mesh weren't among them. In 4 cases VASP, on the same structures, differed by up to 0.02 eV in the barrier (at most 8%) and up to 0.13 eV in the binding energy (29% of that one).", "definitions": "A minimum counts if the guest has pulled none of the sheet's atoms from its place and lies within 3.1 Å of the defect's axis, or else only where no other was found. A landing is the lowest such one that an atom dropped from that side relaxed into, which can lie within the sheet, or at which the proposed paths stopped at over 2.2 Å from the middle on that side, if the way from there has the same top. A barrier is the path's top over that landing, so it leaves out the energy to get away again afterwards. The binding energy is the free atom's and the empty sheet's, less that of the deepest minimum that counts, which needn't lie on the path. A height is over the sheet's middle plane, as that lies about the atom. The solid metal is fcc Cu.", "empty_sheet": {"cell": "W27Se52", "unstrained_lattice_constant_A": 3.299, "faces_are_alike": false, "widest_straight_channel_radius_to_the_nuclei_A": 1.67, "cell_moment_muB": {"r²SCAN+rVV10": 0.0, "HSE06+rVV10": 0.0, "rev-vdW-DF2": 0.0, "RPBE": 0.0}, "highest_filled_and_lowest_empty_level_from_the_upper_vacuum_eV": {"r²SCAN+rVV10": [-5.39, -4.25], "HSE06+rVV10": [-5.62, -4.1]}, "about": "This is the lowest form that was found from starts near the plain cut. One whose atoms have hopped to other sites could be lower.", "largest_move_as_the_opening_relaxed_A": 0.35}, "free_atom_moment_muB": {"r²SCAN+rVV10": 1.0, "HSE06+rVV10": 1.0, "rev-vdW-DF2": 1.0, "RPBE": 1.0}, "energies": {"barrier_from_above_eV": {"r²SCAN+rVV10": 2.97, "HSE06+rVV10": 3.24, "rev-vdW-DF2": 3.01, "RPBE": 3.15}, "barrier_from_below_eV": {"r²SCAN+rVV10": 1.35, "HSE06+rVV10": 1.64, "rev-vdW-DF2": 1.34, "RPBE": 1.55}, "binding_energy_eV": {"r²SCAN+rVV10": 3.38, "HSE06+rVV10": 3.06, "rev-vdW-DF2": 2.93, "RPBE": 2.28}, "top_over_the_free_atom_eV": {"r²SCAN+rVV10": -0.41, "HSE06+rVV10": 0.18, "rev-vdW-DF2": 0.09, "RPBE": 0.87}, "deepest_minimum_over_the_solid_metal_eV": {"r²SCAN+rVV10": 0.76}, "top_over_the_solid_metal_eV": {"r²SCAN+rVV10": 3.73}, "deepest_minimum_over_an_adatom_on_the_perfect_sheet_eV": {"r²SCAN+rVV10": -2.05, "HSE06+rVV10": -2.14, "rev-vdW-DF2": -1.94, "RPBE": -1.83}, "top_over_an_adatom_on_the_perfect_sheet_eV": {"r²SCAN+rVV10": 0.91, "HSE06+rVV10": 1.1, "rev-vdW-DF2": 1.07, "RPBE": 1.32}}, "agreement": {"barrier_from_above": "The 4 functionals span 0.27 eV (9% of r²SCAN+rVV10's value), and agree on the sign.", "binding_energy": "The 4 functionals span 1.10 eV (33% of r²SCAN+rVV10's value), and agree on the sign.", "top_over_the_free_atom": "The 4 functionals span 1.28 eV (312% of r²SCAN+rVV10's value), and differ in sign."}, "rates": {"about": "log₁₀ of the passages a second of an atom at the upper landing, by Arrhenius's law with an assumed, and not calculated, attempt frequency of 10¹³ per second. It leaves out getting away on the far side, and the atom's leaving by easier ways.", "at_100_C": {"r²SCAN+rVV10": -27.1, "HSE06+rVV10": -30.8, "rev-vdW-DF2": -27.7, "RPBE": -29.5, "spread_in_decades": 3.6}, "at_400_C": {"r²SCAN+rVV10": -9.2, "HSE06+rVV10": -11.3, "rev-vdW-DF2": -9.5, "RPBE": -10.6, "spread_in_decades": 2.0}}, "landing_from_above": {"height_A": 1.7, "nearest_neighbours_A": {"W": [2.54, 2.58, 2.58]}, "guest_hirshfeld_moment_muB": 0.14, "guest_bader_charge_e": -0.02, "largest_move_of_a_sheet_atom_A": 0.19, "cell_moment_muB": {"r²SCAN+rVV10": 1.0, "HSE06+rVV10": 1.0, "rev-vdW-DF2": 1.0, "RPBE": 1.0}, "highest_filled_and_lowest_empty_level_from_the_upper_vacuum_eV": {"r²SCAN+rVV10": [-4.66, -4.22], "HSE06+rVV10": [-4.95, -4.09]}}, "landing_from_below": {"height_A": -2.77, "nearest_neighbours_A": {"Se": [2.31, 2.31, 2.31], "W": [2.74]}, "guest_hirshfeld_moment_muB": 0.02, "guest_bader_charge_e": 0.44, "largest_move_of_a_sheet_atom_A": 0.16, "cell_moment_muB": {"r²SCAN+rVV10": 1.0, "HSE06+rVV10": 1.0, "rev-vdW-DF2": 1.0, "RPBE": 1.0}, "highest_filled_and_lowest_empty_level_from_the_upper_vacuum_eV": {"r²SCAN+rVV10": [-4.71, -4.31], "HSE06+rVV10": [-4.95, -4.18]}}, "top_of_the_path": {"height_A": -0.44, "nearest_neighbours_A": {"Se": [2.28, 2.41], "W": [2.37, 2.56, 2.6]}, "guest_hirshfeld_moment_muB": 0.09, "guest_bader_charge_e": -0.02, "sheet_bonds_opened": ["Se–W from 2.49 to 4.47 Å"], "sheet_bonds_made": ["Se–W from 4.19 to 2.89 Å"], "largest_move_of_a_sheet_atom_A": 1.41, "cell_moment_muB": {"r²SCAN+rVV10": 1.0, "HSE06+rVV10": 1.0, "rev-vdW-DF2": 1.0, "RPBE": 1.0}, "highest_filled_and_lowest_empty_level_from_the_upper_vacuum_eV": {"r²SCAN+rVV10": [-5.11, -4.7], "HSE06+rVV10": [-5.37, -4.56]}, "energy_of_bending_the_sheet_alone_eV": 3.98}, "path": {"about": "From above to below, in r²SCAN+rVV10, without the finer mesh. Energies count from the landing from above, and the images' include the smearing's entropy.", "steps": [{"minimum_eV": 0.0, "height_A": 1.7, "nearest_neighbours_A": {"W": [2.54, 2.58, 2.58]}}, {"hop": "climbed", "top_eV": 2.93, "images_height_A": [1.7, 1.38, 0.99, 0.58, 0.07, -0.44, -0.85, -1.07, -1.3], "images_eV": [0.0, 0.38, 1.95, 2.56, 2.75, 2.93, 2.87, 2.85, 2.84], "images_cell_moment_muB": [1.0, 1.0, 1.0, 1.0, 1.0, 1.0, 1.0, 1.0, 1.0]}, {"minimum_eV": 2.84, "height_A": -1.3, "nearest_neighbours_A": {"Se": [2.23, 2.32, 2.51], "W": [2.43, 2.52, 2.65]}}, {"hop": "climbed", "top_eV": 2.9, "images_height_A": [-1.3, -1.54, -1.9, -2.3, -3.0], "images_eV": [2.84, 2.9, 2.66, 2.08, 1.93], "images_cell_moment_muB": [1.0, 1.0, 1.0, 1.0, 1.0]}, {"minimum_eV": 1.93, "height_A": -3.0, "nearest_neighbours_A": {"Se": [2.34, 2.36, 2.36]}}, {"hop": "climbed", "top_eV": 2.06, "images_height_A": [-3.0, -3.16, -3.08, -2.91, -2.77], "images_eV": [1.93, 2.06, 1.99, 1.75, 1.63], "images_cell_moment_muB": [1.0, 1.0, 1.0, 1.0, 1.0]}, {"minimum_eV": 1.63, "height_A": -2.77, "nearest_neighbours_A": {"Se": [2.31, 2.31, 2.31], "W": [2.74]}}], "crosses_this_far_from_the_axis_A": 1.4, "higher_paths_tops_eV": [3.03, 3.92]}, "structures": {"about": "Cartesian positions in Å, from r²SCAN+rVV10, of the guest and of 24 of the sheet's atoms about its way.", "cell": [[14.846, 8.572, 0.0], [-14.846, 8.572, 0.0], [0.0, 0.0, 17.0]], "empty": ["W 4.09 -3.31 -0.03", "W 2.30 -0.55 -0.15", "Se 3.95 -1.41 1.60", "Se 4.11 -1.41 -1.70", "Se -3.97 1.44 1.63", "Se -4.11 1.45 -1.69", "W -0.72 -0.41 -0.25", "Se 0.80 -1.45 -1.93", "W -2.35 2.32 -0.11", "Se -0.86 1.42 -1.93", "W 0.68 2.27 -0.15", "Se 2.18 1.26 1.59", "Se 2.45 1.41 -1.73", "Se 0.75 4.13 1.60", "Se 0.83 4.26 -1.70", "W -2.40 -3.26 -0.02", "Se -0.74 -4.16 1.63", "Se -0.80 -4.28 -1.69", "W 0.84 -3.19 -0.11", "Se 2.41 -4.18 1.62", "Se 2.46 -4.30 -1.70", "W -4.03 -0.44 -0.02", "Se -2.20 -1.27 1.57", "Se -2.45 -1.41 -1.76"], "landing_from_above": ["Cu 0.54 -1.38 1.56", "W 4.10 -3.33 -0.01", "W 2.35 -0.54 -0.08", "Se 3.99 -1.44 1.65", "Se 4.11 -1.42 -1.68", "Se -3.97 1.45 1.60", "Se -4.13 1.45 -1.71", "W -0.82 -0.26 -0.26", "Se 0.78 -1.44 -1.80", "W -2.36 2.34 -0.16", "Se -0.86 1.50 -2.01", "W 0.65 2.29 -0.15", "Se 2.20 1.32 1.61", "Se 2.45 1.41 -1.70", "Se 0.74 4.15 1.59", "Se 0.84 4.27 -1.71", "W -2.40 -3.26 -0.01", "Se -0.74 -4.19 1.65", "Se -0.82 -4.30 -1.69", "W 0.88 -3.32 -0.10", "Se 2.46 -4.24 1.65", "Se 2.50 -4.32 -1.72", "W -4.04 -0.44 -0.04", "Se -2.23 -1.25 1.60", "Se -2.46 -1.42 -1.76"], "landing_from_below": ["Cu 2.52 -0.46 -2.93", "W 4.10 -3.36 -0.06", "W 2.28 -0.61 -0.21", "Se 3.93 -1.43 1.55", "Se 4.22 -1.48 -1.75", "Se -3.96 1.46 1.63", "Se -4.13 1.45 -1.68", "W -0.66 -0.35 -0.29", "Se 0.69 -1.54 -2.01", "W -2.36 2.37 -0.14", "Se -0.90 1.45 -1.98", "W 0.59 2.32 -0.17", "Se 2.11 1.21 1.51", "Se 2.42 1.52 -1.76", "Se 0.73 4.13 1.61", "Se 0.81 4.31 -1.71", "W -2.38 -3.27 -0.02", "Se -0.71 -4.15 1.61", "Se -0.82 -4.32 -1.69", "W 0.89 -3.25 -0.16", "Se 2.43 -4.20 1.61", "Se 2.48 -4.35 -1.74", "W -4.03 -0.43 -0.01", "Se -2.15 -1.23 1.54", "Se -2.46 -1.39 -1.74"], "top_of_the_path": ["Cu -0.10 -1.14 -0.49", "W 4.18 -3.39 -0.11", "W 2.46 -0.72 -0.27", "Se 4.01 -1.50 1.55", "Se 4.27 -1.48 -1.79", "Se -3.91 1.48 1.68", "Se -4.22 1.42 -1.72", "W -1.45 0.53 0.50", "Se 1.21 -1.77 -2.25", "W -2.59 2.64 -0.22", "Se -1.00 1.53 -1.79", "W 0.64 2.29 -0.10", "Se 2.21 1.13 1.52", "Se 2.39 1.36 -1.73", "Se 0.71 4.13 1.61", "Se 0.80 4.26 -1.70", "W -2.41 -3.32 0.06", "Se -0.60 -4.14 1.56", "Se -0.81 -4.30 -1.71", "W 1.08 -3.41 -0.28", "Se 2.53 -4.25 1.57", "Se 2.65 -4.50 -1.82", "W -4.17 -0.46 0.08", "Se -2.46 -1.40 1.83", "Se -2.32 -1.27 -1.42"]}, "run_times": ["relaxation with r²SCAN+rVV10 in our DFT code (3 atoms): 8 s on 8 vCPUs (AMD EPYC).", "starting structures, relaxed by the learned potential PET-MAD-S 1.6 (79 atoms): 58 s on 4 vCPUs (AMD EPYC).", "r²SCAN+rVV10 relaxations in our DFT code, with searches for lower electronic states, 28 runs (79 to 80 atoms): 139 to 395 s each on 16 vCPUs (AMD EPYC).", "a search for resting places and paths, by the learned potential PET-MAD-S 1.6 (80 atoms): 1,273 s on 8 vCPUs (AMD EPYC).", "r²SCAN+rVV10 climbing elastic band in our DFT code, with a search for lower electronic states at its top, 6 runs (80 atoms): 529 to 1,652 s each on 16 vCPUs (AMD EPYC).", "single points in our DFT code, with searches for lower electronic states, by r²SCAN+rVV10, rev-vdW-DF2, RPBE, 5 runs (1 to 80 atoms): 31 to 884 s each on 16 vCPUs (AMD EPYC).", "HSE06+rVV10 single point in our DFT code, started from r²SCAN+rVV10's, with searches for lower electronic states, 5 runs (1 to 80 atoms): 22 to 51 s each on one H200.", "single points in our DFT code, with searches for lower electronic states, by r²SCAN+rVV10 (79 atoms): 574 s on 16 vCPUs (AMD EPYC).", "r²SCAN+rVV10 relaxation of the solid metal in our DFT code (1 atoms): 8 s on 8 vCPUs (AMD EPYC)."]}